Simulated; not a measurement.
{"film": "borosilicate glass with four B to 15 Si", "guest": "V", "charge": "+1", "method": "Plane-wave PAW DFT in our DFT code, at Γ, in fixed periodic cells with one added atom of the guest. Many starts were proposed by a learned potential, and r²SCAN found every structure here, with a cutoff of 330 eV, coarse grids and a held total spin. Energies are single points at those structures, with a free spin and the program's search for lower electronic states, in r²SCAN, r²SCAN+rVV10 and PBEsol at 570 eV, and in HSE06 and DD-PBE0 at 510 eV. (The cutoffs are smooth, and the program's warnings quote their upper ends, 10% higher.) Another method may prefer another site, spin or path than r²SCAN's. DD-PBE0 is PBE0 with 1/ε∞ of exact exchange, here 0.47. A full shell with a wide gap was tested for a magnetic state only in r²SCAN. There is no spin–orbit coupling, and no thermal or zero-point term. A cell's highest filled and lowest empty Kohn–Sham levels are given where they lie at the guest, shifted for its images, which can put them outside the gap.", "cells": "The film is modelled by 5 periodic cells, with no surface, which were chosen from 12 for a low energy and a wide gap. Each was built from chosen groups, with no dangling bond, by Wooten, Winer and Weaire's bond switching on our own rough springs, at a chosen 2.12 g/cm³, so its chemistry is assumed, and a deposited film has more defects. The learned potential PET-MAD-S 1.6 then relaxed each, with or without a brief anneal, and kept whichever of 40 or more local disturbances lowered it, and r²SCAN+rVV10 relaxed it to zero stress. This record uses 2 of them.", "check_against_measurements": "This film and charge haven't been checked. In the method's main check, which it missed, singly charged ions' barriers in SiO₂ and As₂Se₃ were about a quarter too low. Six looser comparisons were from 56% too low to 31% too high, and four disputed or doubtful measurements were missed by factors of 2 to 9.", "known_errors": "Cells' barriers scatter by a median 21% of their mean. A missed chain leaves a barrier too high, and a missed site too low. Searched twice as hard from another seed, 11 barriers under 2.8 eV moved by a mean of 7% (37% at worst). Higher ones are usually too high: 11 moved by a mean of 12% (39% at worst), mostly downwards. The RPA, at r²SCAN's structures, differed from 113 full shells' barriers by a mean of 4%, and VASP's r²SCAN from 14 barriers by 1%. In cells four times as large, 9 barriers at charge +1 moved by a mean of 1.4%, and 3 other saddles weren't found again. Real films have rarer and deeper traps, and other defects, than a few small cells do.", "film_alone": {"atoms_in_a_cell": {"Si": 30, "B": 8, "O": 72}, "density_g_per_cm3": 2.11, "r²SCAN_permittivity_at_Γ_as_a_median_of_three_cells": {"static": 3.62, "optical": 2.11}, "gap_at_Γ_eV": {"r²SCAN": 6.36, "r²SCAN+rVV10": 6.22, "PBEsol": 5.68, "HSE06": 7.48, "DD-PBE0": 10.54}}, "definitions": "A cell's barrier is the highest top on the lowest chain of hops found that takes the guest from its lowest site to a site at least 10 Å away, and counts from the lowest site. The search, in r²SCAN, pulled the guest from the low sites in many directions, ran elastic bands between some of them, converged the saddles that mattered, and relaxed to both sides of each. The other methods were run only at the first site and r²SCAN's one or two highest tops, so they can miss their own highest. It's that atom's own barrier, with no field and no other defect. The charge is the whole cell's, and the barrier has no correction for its images. The film's strain energy is that of its atoms as they stand, with the guest taken away, over the untouched film. Its lasting change compares the last site with the first, each emptied and relaxed. Two of the film's atoms count as bonded up to 0.33 Å over their covalent radii's sum, unless both are Si, Ge, B or P and they share two or more N, O or C neighbours. A bond is listed as broken or made only if their distance also changes by over 0.5 Å, and a metal's contacts with metals, Si or Ge aren't listed.", "this_charge's_mean_energy_over_the_stablest_at_mid-gap_eV": {"r²SCAN": 0.0, "HSE06": 0.04}, "mean_barrier_eV": {"r²SCAN": 0.71, "r²SCAN+rVV10": 0.71, "PBEsol": 0.78, "HSE06": 0.66, "DD-PBE0": 0.64}, "methods_spread_percent_of_r²SCAN's": 20, "methods_agree_on_the_cells'_order": true, "rates": {"about": "log₁₀ of the rate a second of such a move, from each method's mean barrier, with an assumed prefactor of 10¹³ a second, no field, and the film and the charge unchanged. An error of 0.2 eV is 1.5 powers of ten at 400 °C.", "100 °C": {"r²SCAN": 3.4, "r²SCAN+rVV10": 3.4, "PBEsol": 2.5, "HSE06": 4.1, "DD-PBE0": 4.4, "r²SCAN's_slowest_and_fastest_cells": [2.7, 4.2]}, "400 °C": {"r²SCAN": 7.7, "r²SCAN+rVV10": 7.7, "PBEsol": 7.2, "HSE06": 8.1, "DD-PBE0": 8.2, "r²SCAN's_slowest_and_fastest_cells": [7.3, 8.1]}}, "by_cell": {"cell 1": {"search": "254 pulls and 7 bands met 125 sites and 44 converged saddles, in 12,398 force calls, of which the last 3,941 gained little or nothing.", "barrier_eV": {"r²SCAN": 0.65, "r²SCAN+rVV10": 0.64, "PBEsol": 0.65, "HSE06": 0.64, "DD-PBE0": 0.64}, "r²SCAN": {"lowest_site": {"film's_bonds_changed": "none", "neighbours_Å": "O 2.16, O 2.22, O 2.32, O 2.38", "guest's_Bader_charge_e": 0.94, "cell's_moment_μB": 4.0, "guest's_Hirshfeld_moment_μB": 3.56, "highest_filled_level": {"over_the_film's_valence_edge_eV": 3.16, "share_on_the_guest": 0.83}, "lowest_empty_level": {"over_the_film's_valence_edge_eV": 5.22, "share_on_the_guest": 0.41}, "film's_strain_energy_eV": 0.64, "atoms_within_3.6_Å_of_the_guest_xyz": "O 0.81 1.92 -0.55; O -0.65 -2.13 -0.08; O -1.36 1.12 1.50; O 1.92 -0.24 -1.39; Si 2.24 1.36 -1.14; O -2.09 -1.27 1.86; B -0.01 3.07 -0.59; Si -2.72 0.17 1.59; Si -1.45 -2.62 1.30; O 0.63 -2.15 -2.42; Si -0.27 -3.04 -1.41; Si -0.97 2.67 1.95; O -0.61 3.44 0.56; O -3.52 0.23 0.19; Si 2.12 -1.52 -2.41"}, "highest_top": {"distance_from_the_lowest_site_Å": 7.4, "film's_bonds_changed_since_then": "none", "neighbours_Å": "O 2.19, O 2.21, O 2.23, O 2.73", "guest's_Bader_charge_e": 0.96, "cell's_moment_μB": 4.0, "guest's_Hirshfeld_moment_μB": 3.46, "highest_filled_level": {"over_the_film's_valence_edge_eV": 3.3, "share_on_the_guest": 0.8}, "lowest_empty_level": {"over_the_film's_valence_edge_eV": 4.95, "share_on_the_guest": 0.69}, "film's_strain_energy_eV": 0.58, "atoms_within_3.6_Å_of_the_guest_xyz": "O 0.58 0.48 2.06; O 1.05 1.85 -0.62; O -1.65 -0.59 -1.37; O -0.56 -2.64 -0.39; Si -2.01 -1.97 -0.53; Si 2.11 -0.12 2.03; O -1.20 1.91 -1.92; O 1.90 -1.64 1.60; O -2.43 -1.57 0.98; Si 2.66 1.44 -0.53; O -1.82 1.32 2.12; Si -2.38 0.83 -1.81; O 2.90 0.69 0.88; Si -0.76 0.49 2.99; Si 0.15 2.76 -1.68; O 3.09 0.51 -1.77"}, "hops": [{"top_eV": 0.58, "neighbours_at_the_top_Å": "O 2.18, O 2.24, O 2.67", "next_site_eV": 0.25, "neighbours_there_Å": "O 2.20, O 2.33, O 2.38", "guest_moves_Å": 2.3, "film's_largest_move_Å": 0.6, "lesser_sites_passed": 1}, {"top_eV": 0.57, "neighbours_at_the_top_Å": "O 2.20, O 2.27, O 2.76", "next_site_eV": 0.02, "neighbours_there_Å": "O 2.20, O 2.25, O 2.34, O 2.38", "guest_moves_Å": 2.7, "film's_largest_move_Å": 0.4, "lesser_sites_passed": 1}, {"top_eV": 0.49, "neighbours_at_the_top_Å": "O 2.15, O 2.27, O 2.29, O 2.48", "next_site_eV": 0.27, "neighbours_there_Å": "O 2.24, O 2.24, O 2.25, O 2.33", "guest_moves_Å": 1.3, "film's_largest_move_Å": 0.5}, {"top_eV": 0.51, "neighbours_at_the_top_Å": "O 2.19, O 2.24, O 2.43, O 2.58", "next_site_eV": 0.24, "neighbours_there_Å": "O 2.19, O 2.23, O 2.23", "guest_moves_Å": 1.4, "film's_largest_move_Å": 0.8}, {"top_eV": 0.61, "neighbours_at_the_top_Å": "O 2.12, O 2.13", "next_site_eV": 0.08, "neighbours_there_Å": "O 2.16, O 2.16, O 2.24, B 2.33, O 2.34", "guest_moves_Å": 2.8, "film's_largest_move_Å": 0.6, "lesser_sites_passed": 1}, {"top_eV": 0.65, "neighbours_at_the_top_Å": "O 2.19, O 2.21, O 2.23, O 2.73", "next_site_eV": 0.16, "neighbours_there_Å": "O 2.16, O 2.18, O 2.27, O 2.37, O 2.75", "guest_moves_Å": 5.5, "film's_largest_move_Å": 0.5, "lesser_sites_passed": 9}], "film's_bonds_changed_at_the_end": "none", "lasting_change_in_the_film_eV": 0.0}}, "cell 2": {"search": "122 pulls and 8 bands met 75 sites and 19 converged saddles, in 5,343 force calls, of which the last 4,027 gained little or nothing.", "barrier_eV": {"r²SCAN": 0.76, "r²SCAN+rVV10": 0.78, "PBEsol": 0.92, "HSE06": 0.68, "DD-PBE0": 0.65}, "r²SCAN": {"lowest_site": {"film's_bonds_changed": "none", "neighbours_Å": "O 2.19, O 2.20, O 2.23, O 2.24", "guest's_Bader_charge_e": 0.94, "cell's_moment_μB": 4.0, "guest's_Hirshfeld_moment_μB": 3.49, "highest_filled_level": {"over_the_film's_valence_edge_eV": 3.24, "share_on_the_guest": 0.88}, "film's_strain_energy_eV": 0.58, "atoms_within_3.6_Å_of_the_guest_xyz": "O -1.21 0.70 -1.68; O 1.45 0.33 1.62; O 0.93 -1.81 -0.90; O -1.53 1.51 0.62; Si -1.68 2.07 -0.89; Si 1.15 -2.94 0.33; Si 1.06 1.56 2.67; Si 2.70 -0.78 1.68; O 1.97 -2.21 1.52; Si -0.74 0.45 -3.25; O -0.51 1.52 2.98; Si 0.66 -2.19 -2.50; O -0.11 -1.01 -3.25; Si -1.78 2.08 2.15; O -0.64 3.25 -1.13; O -0.28 -3.42 0.89"}, "highest_top": {"distance_from_the_lowest_site_Å": 4.4, "film's_bonds_changed_since_then": "none", "neighbours_Å": "O 2.18, O 2.20", "guest's_Bader_charge_e": 0.93, "cell's_moment_μB": 4.0, "guest's_Hirshfeld_moment_μB": 3.67, "highest_filled_level": {"over_the_film's_valence_edge_eV": 2.76, "share_on_the_guest": 0.86}, "lowest_empty_level": {"over_the_film's_valence_edge_eV": 4.2, "share_on_the_guest": 0.82}, "film's_strain_energy_eV": 0.51, "atoms_within_3.6_Å_of_the_guest_xyz": "O 0.75 0.23 -2.04; O -0.20 -2.15 0.40; O -2.26 -1.14 1.52; O 0.28 -2.31 -1.90; B 0.25 -2.92 -0.69; Si 0.06 -1.05 -2.87; Si -1.27 -2.43 1.65; B 1.13 1.43 -2.69; O 1.75 2.95 0.59; O 0.40 0.13 3.50; O -1.48 -0.71 -3.14; O 1.62 2.47 -1.97; O -2.38 1.34 -2.34"}, "hops": [{"top_eV": 0.66, "neighbours_at_the_top_Å": "O 2.21, O 2.22, O 2.34, O 2.69", "next_site_eV": 0.4, "neighbours_there_Å": "O 2.22, O 2.22, O 2.23, O 2.31", "guest_moves_Å": 2.7, "film's_largest_move_Å": 0.5, "lesser_sites_passed": 1}, {"top_eV": 0.76, "neighbours_at_the_top_Å": "O 2.18, O 2.20", "next_site_eV": 0.51, "neighbours_there_Å": "O 2.16, O 2.29, O 2.55", "guest_moves_Å": 3.3, "film's_largest_move_Å": 0.9, "lesser_sites_passed": 2}, {"top_eV": 0.72, "neighbours_at_the_top_Å": "O 2.18, O 2.25", "next_site_eV": 0.31, "neighbours_there_Å": "O 2.27, O 2.29, O 2.39, O 2.43, O 2.69", "guest_moves_Å": 2.3, "film's_largest_move_Å": 0.6, "lesser_sites_passed": 1}, {"top_eV": 0.58, "neighbours_at_the_top_Å": "O 2.23, O 2.51, O 2.66", "next_site_eV": 0.33, "neighbours_there_Å": "O 2.16, O 2.19, O 2.31, O 2.32", "guest_moves_Å": 1.3, "film's_largest_move_Å": 0.6, "lesser_sites_passed": 1}, {"top_eV": 0.71, "neighbours_at_the_top_Å": "O 2.09, O 2.15, O 2.19, O 2.61, O 2.70", "next_site_eV": 0.45, "neighbours_there_Å": "O 2.11, O 2.13, O 2.21, O 2.21", "guest_moves_Å": 1.7, "film's_largest_move_Å": 0.5, "lesser_sites_passed": 1}, {"top_eV": 0.7, "neighbours_at_the_top_Å": "O 2.11, O 2.18, O 2.21, O 2.70", "next_site_eV": 0.32, "neighbours_there_Å": "O 2.24, O 2.24, O 2.36, O 2.58, O 2.79", "guest_moves_Å": 1.7, "film's_largest_move_Å": 0.5}], "film's_bonds_changed_at_the_end": "none", "lasting_change_in_the_film_eV": 0.0}}}, "run_times": ["further relaxations at one charge, in r²SCAN at the searches' cutoff, in our DFT code, 2 runs (111 atoms): 236 to 289 s each on one H100.", "a stretch of the search for hops, in r²SCAN at the searches' cutoff, in our DFT code, 2 runs (111 atoms): 1,324 to 2,977 s each on one H100.", "single points in r²SCAN, with the search for lower states, in our DFT code, 6 runs (110 to 111 atoms): 128 to 720 s each on 8 vCPUs (AMD EPYC 9755).", "single points in r²SCAN, then r²SCAN+rVV10, then PBEsol, with the search for lower states, in our DFT code, 6 runs (111 atoms): 191 to 436 s each on 8 vCPUs (AMD EPYC 9755).", "single points in HSE06, then DD-PBE0, with the search for lower states, in our DFT code, 6 runs (111 atoms): 32 to 67 s each on one H100.", "relaxations of the film with the guest taken out, in r²SCAN at the searches' cutoff, in our DFT code, 2 runs (110 atoms): 294 to 376 s each on 4 vCPUs (AMD EPYC 9755)."]}